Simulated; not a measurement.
{"material": "amorphous B₂O₃ on InAs", "family": "amorphous insulators on silicon, germanium and other cubic channels", "design": {"channel": "InAs", "host": "B", "guest": null, "share": 0.2, "nitrogen": 0}, "what": "one periodic stack of amorphous B₂O₃ and InAs(001), with two interfaces", "formula": "In48As40B78O129", "method": "A stack is periodic, with two abrupt interfaces on InAs(001), and has no native oxide, interlayer, hydrogen or fixed charge. Both of the channel's faces end in In. The insulator has just enough extra anions to take the electrons of the faces' cut bonds. The insulator was melted and quenched between the faces by the learned potential PET-MAD, with every mass set to 25 u, under restraints that keep the channel whole, its back bonds free of anions, the anions apart and the film unpolarised. Then r²SCAN relaxed it for up to about eight steps at one k-point, with the channel's inner planes held, and lined up the two sides by the potentials at their atoms. The insulator's edges are medians over 6 cells of the glass alone, which PET-MAD quenched and r²SCAN relaxed. They are from PBE0 with 1/ε∞ of exact exchange, in one snapshot of PET-MAD's zero-point and 300 K vibrations. The channel's edges are HSE06's at r²SCAN's lattice, with the valence edge raised as spin–orbit coupling raises r²SCAN's. The code is our DFT code, but for the channel's lattice and spin–orbit shift and the glass's ε∞, which are VASP's.", "check_against_measurements": {"summary": "This method failed its check, against internal photoemission from one group on 12 channels and photoemission from seven groups on silicon. Between channels, a change in the insulator's conduction edge over the channel's valence edge was 0.68 eV off (root mean square), where 0.5 was allowed and predicting no change gives 0.70. A change of insulator was 0.69 eV off for electrons, against 0.64, and 0.87 for holes, against 0.92. Without silica, both were about twice as far off as predicting no change. Against internal photoemission, the conduction edges of insulators other than silica lay 0.5 eV too low on silicon, on average, and 0.5 eV too high on germanium. Barriers for holes were 0.7 eV too high on average, and Al₂O₃'s and HfO₂'s on silicon 0.9 to 2.3 eV too high. Nine of the alloy channels weren't compared, SiGe among them. The channel's gap, which the barrier for electrons subtracts, is unchecked, as are the density, the permittivity and the bonds.", "properties": {}}, "caveats": ["The potential feels no long-range field, and it sets where the ions near the interface end up, and so the interface's dipole. Melting eight pairs again in r²SCAN moved their mean barriers by up to 0.7 eV, and the standard errors leave that out.", "A stack has a gap if r²SCAN gives it over 0.3 eV at its one k-point. The others are averaged in, and the mean is unsound if they are the majority.", "By our own rule, a cell is partly crystallised if its cations' strongest Bragg peak is over half a perfect crystal's. Glassy ones have 0.15 to 0.4 of it, and some lie between.", "The hybrid's gaps of these glasses can miss those of real films by about 2 eV either way. Silica's is 9.9 eV against a measured 8.9 (Afanas'ev and Stesmans, 2000)."], "this_stack": {"electron_barrier_ev": 6.135, "hole_barrier_ev": 4.012, "r2scan_gap_at_one_k_point_ev": 1.329}, "mean_of_all_stacks": {"electron_barrier_ev": 5.715, "hole_barrier_ev": 4.433, "percent_with_a_gap": 90.0}, "partly_crystallised": false, "strongest_bragg_peak_of_the_cations": 0.177, "mean_atom_of_the_channel_faces": {"bonds_to_insulator_anions": 2.438, "bonds_to_insulator_cations": 0.0, "bonds_along_the_face": 0.0, "share_with_under_four_bonds": 0.0}, "largest_force_left_ev_angstrom": 0.066, "quench_ps": 13.8, "structure_from_learned_potential": {"lattice_angstrom": [[12.219, 0.0, 0.0], [0.0, 12.219, 0.0], [0.0, 0.0, 35.078]], "sites_fractional": [["In", 0.9707, 0.967, 0.4209], ["In", 0.3229, 0.2495, 0.4514], ["In", 0.0006, 0.4959, 0.4094], ["In", 0.2282, 0.7171, 0.4183], ["In", 0.4946, 0.0178, 0.4385], ["In", 0.7768, 0.2754, 0.4347], ["In", 0.5016, 0.4938, 0.4338], ["In", 0.7293, 0.7424, 0.4443], ["As", 0.1442, 0.3567, 0.3902], ["As", 0.3798, 0.135, 0.3908], ["As", 0.1247, 0.8721, 0.3847], ["As", 0.3853, 0.6154, 0.3864], ["As", 0.6354, 0.3777, 0.3919], ["As", 0.8716, 0.129, 0.3897], ["As", 0.6225, 0.8768, 0.397], ["As", 0.8565, 0.6381, 0.3909], ["In", 0.0069, 0.2535, 0.347], ["In", 0.2576, 0.0092, 0.3474], ["In", 0.9918, 0.7453, 0.3453], ["In", 0.2466, 0.4924, 0.3463], ["In", 0.5049, 0.2537, 0.348], ["In", 0.7417, 0.9944, 0.3489], ["In", 0.5067, 0.758, 0.3487], ["In", 0.75, 0.5026, 0.3463], ["As", 0.125, 0.125, 0.3048], ["As", 0.375, 0.375, 0.3048], ["As", 0.125, 0.625, 0.3048], ["As", 0.375, 0.875, 0.3048], ["As", 0.625, 0.125, 0.3048], ["As", 0.875, 0.375, 0.3048], ["As", 0.625, 0.625, 0.3048], ["As", 0.875, 0.875, 0.3048], ["In", 0.0, 0.0, 0.2612], ["In", 0.25, 0.25, 0.2612], ["In", 0.0, 0.5, 0.2612], ["In", 0.25, 0.75, 0.2612], ["In", 0.5, 0.0, 0.2612], ["In", 0.75, 0.25, 0.2612], ["In", 0.5, 0.5, 0.2612], ["In", 0.75, 0.75, 0.2612], ["As", 0.125, 0.375, 0.2177], ["As", 0.375, 0.125, 0.2177], ["As", 0.125, 0.875, 0.2177], ["As", 0.375, 0.625, 0.2177], ["As", 0.625, 0.375, 0.2177], ["As", 0.875, 0.125, 0.2177], ["As", 0.625, 0.875, 0.2177], ["As", 0.875, 0.625, 0.2177], ["In", 0.0, 0.25, 0.1742], ["In", 0.25, 0.0, 0.1742], ["In", 0.0, 0.75, 0.1742], ["In", 0.25, 0.5, 0.1742], ["In", 0.5, 0.25, 0.1742], ["In", 0.75, 0.0, 0.1742], ["In", 0.5, 0.75, 0.1742], ["In", 0.75, 0.5, 0.1742], ["As", 0.125, 0.125, 0.1306], ["As", 0.375, 0.375, 0.1306], ["As", 0.125, 0.625, 0.1306], ["As", 0.375, 0.875, 0.1306], ["As", 0.625, 0.125, 0.1306], ["As", 0.875, 0.375, 0.1306], ["As", 0.625, 0.625, 0.1306], ["As", 0.875, 0.875, 0.1306], ["In", 0.0018, 0.0015, 0.0856], ["In", 0.2458, 0.2562, 0.0865], ["In", 0.9922, 0.5087, 0.0875], ["In", 0.2468, 0.754, 0.0865], ["In", 0.4949, 0.0046, 0.0888], ["In", 0.7378, 0.2626, 0.0867], ["In", 0.4971, 0.499, 0.0846], ["In", 0.7469, 0.7554, 0.0872], ["As", 0.1228, 0.3913, 0.0447], ["As", 0.3749, 0.1291, 0.0455], ["As", 0.1323, 0.8816, 0.0398], ["As", 0.3674, 0.6298, 0.0418], ["As", 0.6056, 0.365, 0.0385], ["As", 0.8705, 0.136, 0.0467], ["As", 0.619, 0.8827, 0.0459], ["As", 0.8697, 0.6333, 0.0419], ["In", 0.9902, 0.2686, 0.0059], ["In", 0.2787, 0.9981, 0.9966], ["In", 0.006, 0.7495, 0.9998], ["In", 0.2319, 0.5189, 0.9974], ["In", 0.4847, 0.2102, 0.9868], ["In", 0.7422, 0.014, 0.0061], ["In", 0.498, 0.7569, 0.0021], ["In", 0.726, 0.5104, 0.0043], ["O", 0.7399, 0.0064, 0.8894], ["O", 0.9534, 0.3615, 0.6577], ["B", 0.1412, 0.1486, 0.9491], ["B", 0.1716, 0.6411, 0.6858], ["O", 0.14, 0.6431, 0.5083], ["B", 0.0055, 0.0034, 0.74], ["B", 0.8179, 0.0435, 0.9139], ["O", 0.6056, 0.9018, 0.8606], ["B", 0.3582, 0.8348, 0.4739], ["O", 0.9933, 0.3286, 0.9439], ["O", 0.5226, 0.5522, 0.9281], ["B", 0.6788, 0.5317, 0.628], ["B", 0.5087, 0.0253, 0.7547], ["O", 0.2862, 0.7336, 0.5933], ["B", 0.4515, 0.3831, 0.6397], ["B", 0.9792, 0.3948, 0.481], ["O", 0.6011, 0.4156, 0.8869], ["O", 0.1767, 0.7021, 0.7209], ["O", 0.4291, 0.0416, 0.7279], ["B", 0.6156, 0.6132, 0.9415], ["B", 0.9114, 0.9071, 0.9489], ["O", 0.2104, 0.3253, 0.7322], ["B", 0.2366, 0.0119, 0.9061], ["O", 0.6102, 0.3214, 0.8055], ["B", 0.096, 0.2423, 0.4946], ["B", 0.9545, 0.9191, 0.557], ["O", 0.5039, 0.4026, 0.757], ["O", 0.4814, 0.1325, 0.5398], ["B", 0.125, 0.6555, 0.9333], ["O", 0.2619, 0.8599, 0.7471], ["O", 0.8746, 0.4593, 0.917], ["B", 0.064, 0.3046, 0.9138], ["O", 0.438, 0.0005, 0.858], ["O", 0.7161, 0.2476, 0.6444], ["B", 0.1723, 0.3204, 0.589], ["B", 0.6918, 0.1768, 0.9427], ["B", 0.2545, 0.1422, 0.5716], ["O", 0.5139, 0.9419, 0.9175], ["B", 0.4271, 0.0142, 0.69], ["B", 0.7352, 0.7158, 0.8978], ["O", 0.4365, 0.3868, 0.6004], ["O", 0.8606, 0.3951, 0.9832], ["O", 0.7149, 0.5353, 0.9433], ["O", 0.2017, 0.7313, 0.9219], ["B", 0.2055, 0.7334, 0.5084], ["B", 0.6477, 0.816, 0.5278], ["O", 0.2734, 0.4701, 0.9445], ["O", 0.3734, 0.8882, 0.4417], ["O", 0.7294, 0.06, 0.5807], ["O", 0.0317, 0.4913, 0.4904], ["O", 0.2401, 0.5411, 0.6876], ["O", 0.3737, 0.722, 0.7239], ["O", 0.9922, 0.8315, 0.9494], ["O", 0.9748, 0.7551, 0.6416], ["O", 0.0604, 0.6044, 0.6751], ["B", 0.647, 0.3347, 0.6385], ["O", 0.272, 0.9054, 0.9084], ["O", 0.6357, 0.119, 0.4552], ["O", 0.9809, 0.2201, 0.7993], ["O", 0.6367, 0.2616, 0.926], ["B", 0.859, 0.5618, 0.6019], ["B", 0.9387, 0.3845, 0.6958], ["O", 0.4916, 0.0231, 0.7931], ["B", 0.6439, 0.3141, 0.8906], ["O", 0.673, 0.8905, 0.556], ["O", 0.3248, 0.384, 0.7818], ["O", 0.6983, 0.2627, 0.862], ["B", 0.5161, 0.4556, 0.9098], ["B", 0.542, 0.8383, 0.6844], ["O", 0.023, 0.3724, 0.7211], ["B", 0.6738, 0.9385, 0.7247], ["O", 0.1111, 0.6038, 0.4426], ["B", 0.0566, 0.3363, 0.6452], ["B", 0.1664, 0.9082, 0.7571], ["B", 0.7893, 0.4933, 0.5383], ["O", 0.783, 0.3935, 0.5191], ["B", 0.028, 0.6131, 0.8708], ["B", 0.1251, 0.341, 0.7085], ["O", 0.4758, 0.9242, 0.6746], ["O", 0.8076, 0.6279, 0.8935], ["O", 0.1817, 0.2892, 0.4785], ["B", 0.8388, 0.0369, 0.7046], ["B", 0.7459, 0.2015, 0.6784], ["O", 0.0084, 0.0157, 0.5484], ["O", 0.2741, 0.1099, 0.6083], ["O", 0.9107, 0.8565, 0.5271], ["O", 0.7948, 0.1417, 0.9321], ["B", 0.687, 0.1227, 0.4888], ["O", 0.3659, 0.478, 0.5464], ["O", 0.1996, 0.0513, 0.9414], ["B", 0.6308, 0.5641, 0.503], ["O", 0.8602, 0.5089, 0.5669], ["O", 0.1219, 0.8863, 0.7923], ["O", 0.3766, 0.4208, 0.6647], ["O", 0.1116, 0.8595, 0.8786], ["B", 0.0167, 0.9203, 0.8006], ["B", 0.2676, 0.7573, 0.7311], ["O", 0.6183, 0.5982, 0.4655], ["O", 0.6258, 0.8461, 0.71], ["O", 0.6421, 0.1306, 0.9738], ["O", 0.6912, 0.0411, 0.5144], ["O", 0.8273, 0.9029, 0.9745], ["O", 0.3675, 0.0783, 0.6655], ["O", 0.3997, 0.392, 0.4592], ["O", 0.0903, 0.1308, 0.5005], ["B", 0.0301, 0.8176, 0.8566], ["B", 0.4425, 0.5414, 0.5298], ["O", 0.91, 0.3643, 0.8385], ["O", 0.999, 0.3003, 0.5008], ["O", 0.7924, 0.2525, 0.8034], ["O", 0.7306, 0.2548, 0.7124], ["O", 0.5469, 0.5083, 0.5211], ["O", 0.8381, 0.4172, 0.708], ["O", 0.1408, 0.3208, 0.6702], ["O", 0.0619, 0.3574, 0.8804], ["B", 0.096, 0.5786, 0.4803], ["O", 0.2135, 0.8028, 0.5375], ["B", 0.4197, 0.6218, 0.7284], ["O", 0.5887, 0.5662, 0.6466], ["O", 0.0745, 0.3215, 0.6071], ["O", 0.9862, 0.9815, 0.483], ["B", 0.3492, 0.4252, 0.5801], ["O", 0.3142, 0.0732, 0.813], ["O", 0.9578, 0.9774, 0.7741], ["B", 0.9923, 0.4161, 0.8574], ["B", 0.7789, 0.2857, 0.5268], ["O", 0.1588, 0.3007, 0.7975], ["B", 0.2297, 0.338, 0.7704], ["O", 0.4315, 0.8322, 0.5033], ["B", 0.3152, 0.515, 0.6616], ["B", 0.1967, 0.7702, 0.5753], ["O", 0.3896, 0.1081, 0.4816], ["B", 0.7061, 0.9046, 0.8778], ["B", 0.0296, 0.0479, 0.5122], ["O", 0.7891, 0.1, 0.6771], ["B", 0.5446, 0.638, 0.6725], ["O", 0.134, 0.2205, 0.9193], ["O", 0.9551, 0.5745, 0.6198], ["B", 0.5146, 0.1525, 0.5766], ["O", 0.7933, 0.2359, 0.5605], ["O", 0.2111, 0.7139, 0.6547], ["O", 0.6414, 0.7056, 0.9174], ["B", 0.7008, 0.2816, 0.8234], ["O", 0.7837, 0.9512, 0.72], ["O", 0.5683, 0.7384, 0.5374], ["O", 0.7521, 0.2216, 0.4936], ["O", 0.8886, 0.8421, 0.4566], ["O", 0.5059, 0.5924, 0.7053], ["B", 0.2272, 0.0888, 0.8367], ["B", 0.6024, 0.3751, 0.7712], ["B", 0.3705, 0.0982, 0.6277], ["B", 0.4494, 0.9678, 0.9481], ["O", 0.4265, 0.39, 0.9127], ["O", 0.7682, 0.813, 0.882], ["O", 0.9131, 0.9897, 0.9212], ["O", 0.2429, 0.4055, 0.5911], ["O", 0.0073, 0.5231, 0.8494], ["B", 0.3865, 0.1067, 0.5207], ["O", 0.2624, 0.7659, 0.4754], ["O", 0.9425, 0.8874, 0.5934], ["B", 0.6993, 0.9963, 0.5507], ["O", 0.1144, 0.6322, 0.9718], ["O", 0.1128, 0.9784, 0.7327], ["B", 0.3568, 0.3966, 0.9441], ["B", 0.5185, 0.95, 0.8784], ["O", 0.6162, 0.0163, 0.7435], ["O", 0.6933, 0.8197, 0.4936], ["B", 0.4036, 0.4455, 0.7644], ["B", 0.9979, 0.6443, 0.6476], ["O", 0.5435, 0.3309, 0.6525], ["O", 0.4077, 0.6449, 0.5187], ["O", 0.9716, 0.8888, 0.834], ["O", 0.3811, 0.552, 0.7557], ["B", 0.0912, 0.216, 0.806], ["B", 0.9217, 0.8862, 0.4901], ["B", 0.4685, 0.7383, 0.5211], ["B", 0.7127, 0.1708, 0.5761], ["O", 0.3731, 0.3285, 0.9743], ["B", 0.4158, 0.031, 0.8212], ["O", 0.0106, 0.7095, 0.8528], ["O", 0.339, 0.5833, 0.6306], ["O", 0.7617, 0.5996, 0.6169], ["B", 0.0046, 0.8045, 0.6092], ["O", 0.7297, 0.5754, 0.5214], ["B", 0.8968, 0.2778, 0.8143], ["O", 0.1965, 0.2344, 0.5645], ["O", 0.6939, 0.4072, 0.7516], ["O", 0.9467, 0.0542, 0.7119], ["O", 0.4128, 0.0709, 0.9559], ["O", 0.1046, 0.1559, 0.9845], ["B", 0.2789, 0.6785, 0.6281], ["B", 0.9037, 0.399, 0.9481], ["O", 0.6899, 0.4223, 0.619], ["B", 0.1922, 0.8273, 0.9029], ["O", 0.1295, 0.1214, 0.8216], ["O", 0.2926, 0.0853, 0.5403], ["B", 0.7977, 0.5414, 0.9174], ["O", 0.2315, 0.0739, 0.8752], ["O", 0.9081, 0.3928, 0.4502], ["O", 0.4687, 0.1168, 0.6093], ["O", 0.6063, 0.6423, 0.9815], ["O", 0.0925, 0.771, 0.5878], ["B", 0.7545, 0.3594, 0.7243], ["O", 0.61, 0.2127, 0.5778], ["O", 0.4141, 0.887, 0.9736], ["O", 0.5333, 0.7454, 0.663], ["O", 0.0606, 0.6016, 0.9081]]}, "structure_after_r2scan": {"lattice_angstrom": [[12.219, 0.0, 0.0], [0.0, 12.219, 0.0], [0.0, 0.0, 35.078]], "sites_fractional": [["In", 0.9708, 0.9731, 0.4235], ["In", 0.3246, 0.2425, 0.455], ["In", 0.0002, 0.4962, 0.4127], ["In", 0.2282, 0.7186, 0.4234], ["In", 0.4948, 0.0105, 0.4413], ["In", 0.7738, 0.2696, 0.4377], ["In", 0.4958, 0.4875, 0.4376], ["In", 0.7283, 0.7341, 0.4443], ["As", 0.1439, 0.3567, 0.3931], ["As", 0.3802, 0.1311, 0.3933], ["As", 0.1253, 0.8727, 0.3881], ["As", 0.3818, 0.6132, 0.3896], ["As", 0.6324, 0.3749, 0.3944], ["As", 0.8709, 0.1309, 0.3905], ["As", 0.6207, 0.8724, 0.398], ["As", 0.8567, 0.6345, 0.3914], ["In", 0.0089, 0.2556, 0.3478], ["In", 0.2571, 0.0082, 0.3485], ["In", 0.9934, 0.7469, 0.3466], ["In", 0.2452, 0.4911, 0.3476], ["In", 0.5035, 0.2515, 0.3493], ["In", 0.7408, 0.993, 0.3499], ["In", 0.5031, 0.7541, 0.3497], ["In", 0.7472, 0.499, 0.3474], ["As", 0.125, 0.125, 0.3048], ["As", 0.375, 0.375, 0.3048], ["As", 0.125, 0.625, 0.3048], ["As", 0.375, 0.875, 0.3048], ["As", 0.625, 0.125, 0.3048], ["As", 0.875, 0.375, 0.3048], ["As", 0.625, 0.625, 0.3048], ["As", 0.875, 0.875, 0.3048], ["In", 0.0, 0.0, 0.2612], ["In", 0.25, 0.25, 0.2612], ["In", 0.0, 0.5, 0.2612], ["In", 0.25, 0.75, 0.2612], ["In", 0.5, 0.0, 0.2612], ["In", 0.75, 0.25, 0.2612], ["In", 0.5, 0.5, 0.2612], ["In", 0.75, 0.75, 0.2612], ["As", 0.125, 0.375, 0.2177], ["As", 0.375, 0.125, 0.2177], ["As", 0.125, 0.875, 0.2177], ["As", 0.375, 0.625, 0.2177], ["As", 0.625, 0.375, 0.2177], ["As", 0.875, 0.125, 0.2177], ["As", 0.625, 0.875, 0.2177], ["As", 0.875, 0.625, 0.2177], ["In", 0.0, 0.25, 0.1742], ["In", 0.25, 0.0, 0.1742], ["In", 0.0, 0.75, 0.1742], ["In", 0.25, 0.5, 0.1742], ["In", 0.5, 0.25, 0.1742], ["In", 0.75, 0.0, 0.1742], ["In", 0.5, 0.75, 0.1742], ["In", 0.75, 0.5, 0.1742], ["As", 0.125, 0.125, 0.1306], ["As", 0.375, 0.375, 0.1306], ["As", 0.125, 0.625, 0.1306], ["As", 0.375, 0.875, 0.1306], ["As", 0.625, 0.125, 0.1306], ["As", 0.875, 0.375, 0.1306], ["As", 0.625, 0.625, 0.1306], ["As", 0.875, 0.875, 0.1306], ["In", 0.0055, 0.9974, 0.086], ["In", 0.2503, 0.2512, 0.0866], ["In", 0.9966, 0.5038, 0.0876], ["In", 0.2504, 0.7502, 0.0867], ["In", 0.4993, 0.0, 0.0885], ["In", 0.7419, 0.2577, 0.0867], ["In", 0.5015, 0.4945, 0.0846], ["In", 0.7513, 0.7505, 0.0872], ["As", 0.127, 0.3843, 0.0453], ["As", 0.3785, 0.1239, 0.0457], ["As", 0.1356, 0.8769, 0.0407], ["As", 0.3713, 0.6236, 0.0427], ["As", 0.6068, 0.3556, 0.0391], ["As", 0.8756, 0.1308, 0.0472], ["As", 0.6227, 0.8755, 0.0457], ["As", 0.8726, 0.6254, 0.0425], ["In", 0.9981, 0.2588, 0.0064], ["In", 0.2839, 0.9881, 0.998], ["In", 0.0111, 0.7407, 0.002], ["In", 0.2384, 0.5092, 0.9986], ["In", 0.4902, 0.1993, 0.9863], ["In", 0.7501, 0.0047, 0.0072], ["In", 0.5049, 0.745, 0.0024], ["In", 0.7343, 0.4963, 0.006], ["O", 0.7467, 0.9916, 0.8932], ["O", 0.9755, 0.3259, 0.6665], ["B", 0.1499, 0.1376, 0.9504], ["B", 0.1833, 0.603, 0.6903], ["O", 0.1598, 0.6126, 0.5125], ["B", 0.0057, 0.9597, 0.7404], ["B", 0.8265, 0.0314, 0.9164], ["O", 0.6169, 0.8811, 0.8642], ["B", 0.3636, 0.823, 0.4802], ["O", 0.9971, 0.312, 0.9438], ["O", 0.5297, 0.5394, 0.9295], ["B", 0.6949, 0.5011, 0.6341], ["B", 0.5146, 0.9812, 0.7562], ["O", 0.3034, 0.6973, 0.5987], ["B", 0.4711, 0.3539, 0.6459], ["B", 0.985, 0.3775, 0.4805], ["O", 0.6091, 0.4037, 0.8881], ["O", 0.1862, 0.6646, 0.7255], ["O", 0.4354, 0.9963, 0.7295], ["B", 0.6225, 0.5987, 0.9438], ["B", 0.9225, 0.8958, 0.9511], ["O", 0.2374, 0.2863, 0.7387], ["B", 0.2424, 0.9957, 0.9079], ["O", 0.6203, 0.303, 0.8064], ["B", 0.0862, 0.2117, 0.4985], ["B", 0.9583, 0.8622, 0.5553], ["O", 0.5038, 0.3728, 0.7594], ["O", 0.4781, 0.1454, 0.5443], ["B", 0.1265, 0.6408, 0.9358], ["O", 0.2634, 0.8204, 0.7551], ["O", 0.8732, 0.4376, 0.9163], ["B", 0.0687, 0.289, 0.9137], ["O", 0.4409, 0.9631, 0.8596], ["O", 0.733, 0.2134, 0.647], ["B", 0.1922, 0.3001, 0.5953], ["B", 0.6991, 0.1657, 0.9437], ["B", 0.2661, 0.1201, 0.575], ["O", 0.5203, 0.9222, 0.92], ["B", 0.4352, 0.9786, 0.6907], ["B", 0.7432, 0.7003, 0.9003], ["O", 0.4547, 0.3632, 0.6069], ["O", 0.8683, 0.3832, 0.9837], ["O", 0.7206, 0.5198, 0.9453], ["O", 0.2037, 0.7136, 0.9229], ["B", 0.22, 0.7065, 0.5146], ["B", 0.6578, 0.8041, 0.5291], ["O", 0.2819, 0.4623, 0.9457], ["O", 0.3724, 0.8821, 0.4488], ["O", 0.7371, 0.0481, 0.582], ["O", 0.0514, 0.4646, 0.4907], ["O", 0.2527, 0.5031, 0.6929], ["O", 0.3822, 0.6956, 0.7277], ["O", 0.0016, 0.8185, 0.9508], ["O", 0.0042, 0.725, 0.6457], ["O", 0.0725, 0.5667, 0.6791], ["B", 0.6657, 0.3031, 0.643], ["O", 0.2747, 0.8888, 0.9121], ["O", 0.6365, 0.1134, 0.4572], ["O", 0.9902, 0.1935, 0.8029], ["O", 0.6441, 0.249, 0.9263], ["B", 0.8692, 0.542, 0.6049], ["B", 0.9649, 0.3476, 0.7048], ["O", 0.4963, 0.9769, 0.7946], ["B", 0.6537, 0.3027, 0.8911], ["O", 0.688, 0.8774, 0.5571], ["O", 0.3299, 0.3702, 0.7897], ["O", 0.7122, 0.2537, 0.8631], ["B", 0.5235, 0.4431, 0.9107], ["B", 0.5433, 0.8015, 0.6844], ["O", 0.0532, 0.3394, 0.7287], ["B", 0.6761, 0.8961, 0.7256], ["O", 0.1103, 0.6011, 0.4468], ["B", 0.078, 0.303, 0.6524], ["B", 0.1648, 0.8674, 0.7617], ["B", 0.7975, 0.4828, 0.5394], ["O", 0.7898, 0.3814, 0.5214], ["B", 0.0317, 0.5988, 0.8744], ["B", 0.1528, 0.3046, 0.7147], ["O", 0.4823, 0.8902, 0.6735], ["O", 0.8095, 0.609, 0.8941], ["O", 0.1742, 0.2376, 0.4788], ["B", 0.841, 0.9888, 0.7035], ["B", 0.7633, 0.1597, 0.6795], ["O", 0.0071, 0.9638, 0.5539], ["O", 0.2827, 0.0811, 0.6111], ["O", 0.9172, 0.8165, 0.5218], ["O", 0.8029, 0.1296, 0.9346], ["B", 0.6849, 0.1144, 0.4914], ["O", 0.3841, 0.4648, 0.555], ["O", 0.2069, 0.0395, 0.943], ["B", 0.6379, 0.5523, 0.5045], ["O", 0.8671, 0.4997, 0.5683], ["O", 0.118, 0.8559, 0.797], ["O", 0.3964, 0.3885, 0.6717], ["O", 0.1143, 0.8485, 0.8817], ["B", 0.014, 0.896, 0.8037], ["B", 0.2744, 0.7234, 0.7359], ["O", 0.6195, 0.588, 0.4677], ["O", 0.6226, 0.8057, 0.7117], ["O", 0.6494, 0.1218, 0.9754], ["O", 0.6794, 0.0327, 0.5171], ["O", 0.8436, 0.8925, 0.979], ["O", 0.3795, 0.0495, 0.6679], ["O", 0.3958, 0.3871, 0.4658], ["O", 0.0728, 0.1159, 0.5191], ["B", 0.0311, 0.8051, 0.8607], ["B", 0.4549, 0.5268, 0.5352], ["O", 0.9254, 0.3547, 0.8346], ["O", 0.9937, 0.2788, 0.4986], ["O", 0.8037, 0.2372, 0.8041], ["O", 0.7645, 0.2096, 0.7142], ["O", 0.5574, 0.4945, 0.5239], ["O", 0.8659, 0.3749, 0.7202], ["O", 0.164, 0.2825, 0.6765], ["O", 0.0664, 0.3399, 0.8803], ["B", 0.1086, 0.5591, 0.4831], ["O", 0.2225, 0.7723, 0.5447], ["B", 0.4325, 0.5984, 0.7341], ["O", 0.6062, 0.5297, 0.6547], ["O", 0.0951, 0.2957, 0.6141], ["O", 0.9728, 0.9764, 0.4878], ["B", 0.3675, 0.4073, 0.5878], ["O", 0.319, 0.0321, 0.8138], ["O", 0.9575, 0.9483, 0.7755], ["B", 0.0035, 0.4026, 0.8562], ["B", 0.785, 0.2738, 0.5295], ["O", 0.1707, 0.2714, 0.8028], ["B", 0.2451, 0.3097, 0.7769], ["O", 0.4397, 0.8184, 0.5086], ["B", 0.332, 0.4802, 0.668], ["B", 0.2194, 0.7557, 0.584], ["O", 0.3994, 0.1012, 0.4852], ["B", 0.7168, 0.8885, 0.8814], ["B", 0.0193, 0.0225, 0.5212], ["O", 0.7896, 0.0525, 0.6768], ["B", 0.5536, 0.6045, 0.677], ["O", 0.1414, 0.2076, 0.9202], ["O", 0.9662, 0.5489, 0.6228], ["B", 0.5187, 0.1506, 0.5807], ["O", 0.8006, 0.2251, 0.5633], ["O", 0.2246, 0.675, 0.6597], ["O", 0.6513, 0.6932, 0.9212], ["B", 0.7125, 0.2674, 0.8239], ["O", 0.7859, 0.904, 0.7197], ["O", 0.5812, 0.7249, 0.54], ["O", 0.7537, 0.21, 0.4967], ["O", 0.8878, 0.8403, 0.4534], ["O", 0.5183, 0.5663, 0.7116], ["B", 0.2346, 0.0571, 0.8375], ["B", 0.6057, 0.3445, 0.77], ["B", 0.3795, 0.0761, 0.6304], ["B", 0.4554, 0.9541, 0.9496], ["O", 0.4342, 0.3773, 0.9141], ["O", 0.7807, 0.7987, 0.8868], ["O", 0.9221, 0.979, 0.924], ["O", 0.2613, 0.3862, 0.5987], ["O", 0.0192, 0.5109, 0.8514], ["B", 0.3922, 0.1009, 0.5241], ["O", 0.2711, 0.7497, 0.4816], ["O", 0.9477, 0.8053, 0.5878], ["B", 0.7036, 0.9858, 0.5523], ["O", 0.1192, 0.6217, 0.975], ["O", 0.1114, 0.9269, 0.7342], ["B", 0.3637, 0.3871, 0.9452], ["B", 0.5254, 0.9236, 0.8807], ["O", 0.6232, 0.9742, 0.7458], ["O", 0.6981, 0.8109, 0.494], ["B", 0.4109, 0.4246, 0.7703], ["B", 0.0148, 0.613, 0.6511], ["O", 0.5632, 0.3001, 0.6577], ["O", 0.4179, 0.6304, 0.5245], ["O", 0.97, 0.8755, 0.8385], ["O", 0.3964, 0.5337, 0.7635], ["B", 0.1006, 0.187, 0.8087], ["B", 0.9199, 0.872, 0.4885], ["B", 0.4791, 0.7239, 0.5253], ["B", 0.7205, 0.1591, 0.5788], ["O", 0.379, 0.32, 0.976], ["B", 0.4201, 0.9892, 0.8222], ["O", 0.0114, 0.6969, 0.8581], ["O", 0.3596, 0.5507, 0.6379], ["O", 0.7728, 0.5731, 0.6223], ["B", 0.0297, 0.7778, 0.6133], ["O", 0.739, 0.5637, 0.5213], ["B", 0.9093, 0.2614, 0.8141], ["O", 0.2196, 0.2191, 0.5694], ["O", 0.6909, 0.3631, 0.7461], ["O", 0.9491, 0.0053, 0.7109], ["O", 0.4218, 0.0586, 0.9565], ["O", 0.1163, 0.1477, 0.9862], ["B", 0.2958, 0.6432, 0.6336], ["B", 0.9071, 0.3819, 0.9478], ["O", 0.711, 0.3925, 0.6254], ["B", 0.1948, 0.8117, 0.9052], ["O", 0.1371, 0.089, 0.8222], ["O", 0.3017, 0.0641, 0.543], ["B", 0.7993, 0.5222, 0.9177], ["O", 0.2412, 0.0556, 0.8765], ["O", 0.9086, 0.3889, 0.4517], ["O", 0.4763, 0.1072, 0.613], ["O", 0.6115, 0.6257, 0.9841], ["O", 0.1353, 0.8015, 0.6031], ["B", 0.774, 0.3154, 0.727], ["O", 0.6189, 0.2026, 0.5821], ["O", 0.4181, 0.8772, 0.9765], ["O", 0.5326, 0.7074, 0.664], ["O", 0.0586, 0.5848, 0.9123]]}, "definitions": "The barrier for holes is the channel's valence edge less the insulator's, and that for electrons is the insulator's conduction edge less the channel's. By our own rule, the glass's valence edge passes over one filled level for every 20 anions, which in oxides usually puts it 0.2 to 0.7 eV under the highest, and with nitrogen can put it further. Its conduction edge passes over up to as many empty levels that are spread over fewer than ten atoms.", "run_times": ["r²SCAN and HSE06 on the channel's crystal in our DFT code (8 atoms): 52 s on 16 vCPUs (AMD EPYC).", "melt, quench and vibrations of the glass with PET-MAD, 6 runs (130 atoms): 1,594 to 1,760 s each on 4 vCPUs (Intel Xeon).", "r²SCAN relaxation of the glass in our DFT code, 6 runs (130 atoms): 505 to 1,236 s each on 16 vCPUs (AMD EPYC, Intel Xeon).", "levels of the glass in our DFT code, once with HSE06 and twice with dielectric-dependent PBE0, 6 runs (130 atoms): 222 to 370 s each on 16 vCPUs (AMD EPYC, Intel Xeon).", "melt and quench of the insulator on the channel with PET-MAD, 10 runs (295 atoms): 1,273 to 2,359 s each on 16 vCPUs (AMD EPYC, Intel Xeon).", "r²SCAN relaxation of the stack in our DFT code, 10 runs (295 atoms): 361 to 759 s each on 16 vCPUs (Intel Xeon)."]}